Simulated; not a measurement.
{"formula": "InBr3", "space_group": "C2/m", "property": "relaxed structure and ground state", "method": {"name": "r²SCAN+rVV10", "program": "dft", "in_general": "The crystal is relaxed with density functional theory in a plane-wave PAW code, using r²SCAN+rVV10, with spin. That is r²SCAN, a meta-GGA functional, with the nonlocal rVV10 term for dispersion forces. DFT starts from a learned potential's guess (PET-MAD or PET-OMat) where that lies near the starting structure, and from the starting structure too where the guess goes far. A few collinear magnetic orders are tried wherever a moment survives, and the relaxation keeps the starting symmetry unless such an order lowers it. All this is at 0 K, for perfectly ordered crystals, without zero-point energy, spin–orbit coupling or a Hubbard U."}, "values": {"volume_Å3_per_atom": 30.93, "density_g_per_cm3": 4.76, "formation_energy_eV_per_atom": -1.007, "cohesive_energy_eV_per_atom": 2.78, "band_gap_eV": 3.01, "least_direct_gap_eV": 3.12, "magnetic_order": "none"}, "structure": {"cell": {"a": 6.729, "b": 11.648, "c": 6.683, "beta": 109.16}, "sites": [["In", "4g", 0, 0.1665, 0], ["Br", "4i", 0.2321, 0, 0.2477], ["Br", "8j", 0.2474, 0.173, 0.7556]], "relaxed_in": "r²SCAN+rVV10", "starting_structure": "a measured one from the Crystallography Open Database", "before_relaxation": {"space_group": "C2/m", "cell": {"a": 6.646, "b": 11.641, "c": 6.633, "beta": 108.99}, "sites": [["In", "4g", 0, 0.1666, 0], ["Br", "4i", 0.2309, 0, 0.2462], ["Br", "8j", 0.2466, 0.1746, 0.7579]]}}, "measured": ["Measured at an unlisted temperature: a = 6.646 Å, b = 11.641 Å, c = 6.633 Å and β = 108.99° (Staffel and Meyer, Zeitschrift für anorganische und allgemeine Chemie 563, 27, 1988; COD 1539511). The relaxed volume is 2.0% larger. In the measured cell, the relaxed fractional coordinates put every atom within 0.03 Å of its measured place."], "notes_on_the_results": {"notes": ["Relaxed InBr₃: space group C2/m, 8 atoms in the primitive cell, 30.93 Å³ per atom, 4.76 g/cm³", "Neighbours: In has 6 Br at 2.69 Å [InBr₆ octahedron]. Br1 has 2 In at 2.69 Å (92° apart). Br2 has 2 In at 2.69 Å (93° apart). The shortest In–In distance is 3.88 Å.", "The strongest bonds, judged by their lengths, form layers, and the shortest contact between those is Br–Br at 3.87 Å.", "Formation energy: −1.007 eV per atom, from fcc In (space group Fm-3m) and solid Br₂ (space group Cmce).", "Magnetism: no moments survive from a start with parallel spins.", "Band gap (r²SCAN+rVV10): 3.01 eV, indirect, from the zone-boundary point k = (0, 1, 0) to Γ. The least direct gap is 3.12 eV, at Γ. Here k is in the reciprocal axes of the conventional cell."]}, "run_times": {"this_calculation": ["r²SCAN+rVV10 single point (8 atoms, 32 k-points, spin-polarised): 16 s on 4 vCPUs (AMD EPYC).", "r²SCAN+rVV10 relaxation (8 atoms, 32 k-points, 7 steps): 21 s on 4 vCPUs (AMD EPYC).", "r²SCAN+rVV10 relaxation (8 atoms, 180 k-points, 2 steps): 4 s on 16 vCPUs (AMD EPYC).", "r²SCAN+rVV10 single point with band energies (8 atoms, 36 k-points, bands at 68 k-points): 6 s on 16 vCPUs (Intel Xeon).", "r²SCAN+rVV10 single point with band energies (8 atoms, 36 k-points, bands at 10 k-points): 7 s on 4 vCPUs (AMD EPYC).", "Together these used 5.6 vCPU-minutes."]}}